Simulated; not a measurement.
{"formula": "Hf2TiPd3", "space_group": "Cmmm", "property": "orbital make-up of the electronic states", "method": {"name": "r²SCAN, with Löwdin's projections of the states", "program": "our DFT code", "known_error": "In our tests on 61 crystals, our DFT code and VASP agreed within 0.05 eV on a centre and 1 point on a share nine times in ten, but another choice of orbitals often changes a share by 10 to 60% of itself, and typically moves a centre by 0.1 eV, or by 0.3 for an early metal's d and 0.7 for a metal's p."}, "notes": ["Our DFT code projects the states on free atoms' orbitals, made orthogonal by Löwdin's method, and our own script averages over energy, so counts and shares are approximate.", "A shell's centre is the mean energy of the middle 80% of its filled states, over all its element's atoms, and its marks are the means around their 10% and 90% points. Its count includes its share of the bonds, so a formally empty shell has one too.", "Energies are from the Fermi level, and states are counted down to −12 eV, or −17 for Hf 5d and Ti 3d. A shell may have gaps between its marks, so its centre is a mean and needn't be a level. Weight in a distant band can pull a mark far out, and the centre too.", "Densities of states are of both spins, and are converged to about 5%, except beside narrow peaks and in dips. Those at the Fermi level are averaged over about 0.1 eV, so beside a steep edge they take in its tail.", "The rest of the states lies in shells that aren't named, such as most elements' outer s, or in no orbital, as between the atoms. Most metals' empty p shells aren't projected on, so their neighbours' counts and shares take in part of that weight.", "These states are calculated without spin–orbit coupling, which would split Hf 5d.", "The remaining notes are on the crystal's structure and ground state.", "r²SCAN can give a metal moments that are too large, or that the real one lacks, and can choose the wrong order."], "caution": "The crystal's structure or ground state is in some doubt; see the notes after the results.", "structure": {"cell": {"a": 4.511, "b": 13.964, "c": 3.349}, "sites": [["Hf", "4i", 0, 0.3419, 0], ["Ti", "2a", 0, 0, 0], ["Pd", "2c", 0.5, 0, 0.5], ["Pd", "4j", 0, 0.1798, 0.5]], "relaxed_in": "r²SCAN", "starting_structure": "a calculated one from the Alexandria database"}, "values": {"filled_shells": {"Hf 5d": {"electrons_per_atom": 2.9, "centre_eV": -2.84, "lower_mark_eV": -5.2, "upper_mark_eV": -0.4}, "Ti 3d": {"electrons_per_atom": 2.8, "centre_eV": -1.37, "lower_mark_eV": -4.3, "upper_mark_eV": -0.2}, "Pd 4d": {"electrons_per_atom": 9.2, "centre_eV": -3.92, "lower_mark_eV": -5.1, "upper_mark_eV": -2.4}}, "states_at_the_fermi_level_per_eV_per_atom": 0.73, "mean_states_per_eV_per_atom_in_ranges_from_the_fermi_level": {"−1.5 to 0 eV": 0.72, "−0.3 to 0 eV": 0.8, "0 to 0.3 eV": 0.64, "0 to 1.5 eV": 0.92}, "shares_at_the_fermi_level_percent": {"Hf 5d": 35, "Ti 3d": 26, "Pd 4d": 17, "the rest": 22}, "states_at_the_fermi_level_per_eV_per_atom_of_its_element": {"Hf 5d": 0.77, "Ti 3d": 1.13, "Pd 4d": 0.25}}, "ground_state": {"method": "r²SCAN", "program": "our DFT code", "energy_above_hull_meV_per_atom": 85, "magnetic_order": "antiferromagnetic"}, "notes_on_the_results": {"notes": ["Within 1.5 eV of the Fermi level the density of states, per eV and atom and averaged over about 0.1 eV, is highest (1.21) at +1.05 eV. Within 1.5 eV of the Fermi level it is lowest (0.35) at −1.40 eV.", "The remaining notes are on the crystal's structure and ground state.", "The crystal's relaxation moved far from the starting structure."]}, "run_times": {"this_property": ["Our DFT code, r²SCAN single point with density of states (12 atoms, 220 k-points, 1,600-point k-mesh for the density of states, spin-polarised): 58 s on 16 vCPUs (AMD EPYC)."]}}